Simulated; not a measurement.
{"formula": "KAg2LaCl6", "space_group": "R3", "property": "spin–orbit splittings at the band edges", "method": {"name": "r²SCAN with spin–orbit coupling", "program": "dft", "known_error": "In our tests on 11 semiconductors with no atom heavier than tellurium, r²SCAN's split-off energies were typically 5% under the measured ones (in Carrier and Wei, arXiv:cond-mat/0403409), while its gaps are usually too narrow, and its spin splittings have had only one test against measurement (Sakano et al., arXiv:1205.3005)."}, "notes": ["The bands, and so the gap, were made self-consistent with spin–orbit coupling, with no atom moved.", "Coordinates of k are in the reciprocal axes of the conventional cell.", "The remaining notes are on the crystal's structure and ground state.", "r²SCAN+rVV10 puts Cu's and Ag's filled d levels too high, so such a compound's gap is typically 1 to 2 eV too narrow, and can close."], "structure": {"cell": {"a": 7.092, "c": 19.1}, "sites": [["K", "3a", 0, 0, 0], ["Ag", "3a", 0, 0, 0.1996], ["Ag", "3a", 0, 0, 0.7104], ["La", "3a", 0, 0, 0.5145], ["Cl", "9b", 0.0209, 0.6831, 0.7812], ["Cl", "9b", 0.0725, 0.3452, 0.2788]], "relaxed_in": "r²SCAN+rVV10", "starting_structure": "a calculated one from the Alexandria database"}, "values": {"r²SCAN_gap_without_the_coupling_eV": 2.98, "r²SCAN_gap_with_the_coupling_eV": 2.95, "valence_top_at": "near k = (0, 0, 0.13)", "conduction_bottom_at": "Γ", "valence_spin_splitting_meV": 7, "conduction_spin_splitting_meV": 0, "conduction_spin_splitting_coefficient_α_eV_Å": "under 0.05"}, "ground_state": {"method": "r²SCAN+rVV10", "program": "dft", "energy_above_hull_meV_per_atom": 81, "magnetic_order": "none"}, "notes_on_the_results": {"notes": ["Without the coupling, neither edge is a threefold level that lies clear of the other bands, so no split-off energy is given.", "Spins at the valence edge: the band's two branches lie 6.7 meV apart. The edge lies 0.041 Å⁻¹ from Γ, where time reversal makes them meet, and 8.8 meV higher than the band there. That is more than the splitting, so the edge has been moved by something else, and no linear coefficient describes it. Close to Γ the band's branches part by 2αk, with α of 0.37 eV Å along [0 0 1] and next to nothing across it, which doesn't count as the edge's.", "Spins at the conduction edge: the band's two branches lie within 1 meV of each other. Near Γ they have no splitting that is linear in k, or one with a coefficient under 0.05 eV Å. The fit gives about 0.047, which is too small to be resolved here.", "The remaining notes are on the crystal's structure and ground state.", "The crystal's relaxation began in space group P1 with 10 atoms in the primitive cell, and ended within 0.03 Å of the higher symmetry of space group R3."]}, "run_times": {"this_property": ["r²SCAN single point (10 atoms, 48 k-points): 20 s on 4 vCPUs (Intel Xeon).", "r²SCAN single point (10 atoms, 168 k-points): 14 s on 16 vCPUs (Intel Xeon).", "r²SCAN single point with band energies, 2 runs (10 atoms, 48 k-points): 15 s (bands at 52 k-points) and 32 s (bands at 113 k-points) on 16 vCPUs (Intel Xeon).", "r²SCAN+SOC single point with band energies (10 atoms, 48 k-points, with a search for the band edges over many further k-points): 61 s on 16 vCPUs (Intel Xeon).", "Together these used 34 vCPU-minutes."]}}